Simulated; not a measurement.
{"material": "amorphous Pr₀.₆Zr₀.₄O₁.₀₃N₀.₄₄ on 4H-SiC", "family": "amorphous insulators on GaN and silicon carbide", "design": {"channel": "4H-SiC", "host": "Pr", "guest": "Zr", "share": 0.4, "nitrogen": 0.3}, "what": "one periodic stack of amorphous Pr₀.₆Zr₀.₄O₁.₀₃N₀.₄₄ and 4H-SiC(0001), with two interfaces", "formula": "Pr22Zr15C120H24N20O45Si120", "method": "Quenched from the melt with the learned potential PET-MAD, and partly relaxed in r²SCAN (our DFT code) with the channel's inner planes held. The barriers use this stack's line-up, HSE06 edges for the channel, and dielectric-dependent PBE0 edges for the vibrating glass. The channel is two mirrored halves, whose backs are capped with hydrogen and face each other across a gap.", "check_against_measurements": {"summary": "Barriers for holes were compared with 18 photoemission values from three groups, mostly of simple oxides on GaN. A change of insulator within one group's values was 0.63 eV off, against 1.03 eV for predicting no change, but among the metal oxides alone it was hardly better than predicting no change. Barriers for electrons failed the same check (1.6 eV off, no better than no change), and oxynitrides, the interface's own dipole and the other properties are unchecked.", "properties": {"barrier for holes": {"bar": "missed, with an error in a change of 0.63 eV, where 0.5 was allowed and predicting no change gives 1.03", "least_change_taken_as_resolved": "0.65 eV"}}, "failed": {"barrier for electrons": "an error in a change of 1.63 eV, against a bar of 0.50 and 1.60 for predicting no change"}}, "known_limit": "Against 12 measured cases on GaN and SiC, ten of this method's conduction edges were within about 0.8 eV, as often high as low. MgO's was about 3 eV too low, and that of an oxide of Al and Ti 1.5 eV too high. So a change in the barrier for electrons between insulators was no better than predicting none. Where our DFT code holds a lanthanide's 4f shell in the core, it uses pslibrary's PAW files with an added f projector. That projector was set by agreement with VASP, so a repeat in VASP isn't wholly independent.", "caveats": ["The learned potential treated Pr as La. DFT has Pr with its 4f shell in the core, so the edges leave out any 4f levels.", "By our own rule, a cell is partly crystallised if its cations' strongest Bragg peak is over half a perfect crystal's. Glassy ones have 0.15 to 0.4 of it, and some lie between.", "The hybrid's gaps of these glasses can miss those of real films by about 2 eV either way. Silica's is 9.9 eV against a measured 8.9 (Afanas'ev and Stesmans, 2000), and MgO's barriers on GaN are 2.3 eV for holes and 0.1 for electrons, against a measured 1.2 and 2.8 (Supardan and colleagues, 2019)."], "quench_ps": 13.8, "partly_crystallised": false, "strongest_bragg_peak_of_the_cations": 0.421, "barriers_ev": {"electrons": -0.03, "holes": 0.611}, "r2scan_gap_at_one_k_point_ev": 2.02, "largest_force_left_ev_angstrom": 1.154, "structure_from_learned_potential": {"lattice_angstrom": [[9.228, 5.328, 0.0], [-9.228, 5.328, 0.0], [0.0, 0.0, 46.031]], "sites_fractional": [["Si", 0.0003, 0.5016, 0.5963], ["Si", 0.165, 0.8373, 0.5946], ["Si", 0.0075, 0.0053, 0.594], ["Si", 0.1706, 0.3405, 0.5964], ["Si", 0.3365, 0.668, 0.5941], ["Si", 0.3333, 0.1707, 0.5952], ["Si", 0.5051, 0.5004, 0.5975], ["Si", 0.6728, 0.8325, 0.5946], ["Si", 0.4946, 0.9988, 0.5962], ["Si", 0.6633, 0.3276, 0.598], ["Si", 0.8381, 0.673, 0.5957], ["Si", 0.8265, 0.158, 0.5959], ["C", 0.1678, 0.6685, 0.5819], ["C", 0.3324, 0.0019, 0.5814], ["C", 0.1687, 0.1734, 0.5809], ["C", 0.3379, 0.5022, 0.5817], ["C", 0.5042, 0.8357, 0.582], ["C", 0.5027, 0.335, 0.5822], ["C", 0.6688, 0.6661, 0.5818], ["C", 0.8365, 0.9994, 0.5813], ["C", 0.6638, 0.1638, 0.5822], ["C", 0.8319, 0.5, 0.5833], ["C", 0.0009, 0.8363, 0.5805], ["C", 0.997, 0.3312, 0.5832], ["Si", 0.1665, 0.6667, 0.5408], ["Si", 0.3335, 0.0009, 0.5406], ["Si", 0.1678, 0.1682, 0.5404], ["Si", 0.3342, 0.4999, 0.5409], ["Si", 0.5009, 0.8339, 0.5408], ["Si", 0.5004, 0.3335, 0.5413], ["Si", 0.6666, 0.666, 0.5408], ["Si", 0.8339, 0.0, 0.5405], ["Si", 0.666, 0.1664, 0.5411], ["Si", 0.8325, 0.4996, 0.5416], ["Si", 0.9999, 0.8336, 0.5402], ["Si", 0.9992, 0.3327, 0.5415], ["C", 0.1667, 0.5, 0.5271], ["C", 0.3333, 0.8333, 0.5271], ["C", 0.1667, 1.0, 0.5271], ["C", 0.3333, 0.3333, 0.5271], ["C", 0.5, 0.6667, 0.5271], ["C", 0.5, 0.1667, 0.5271], ["C", 0.6667, 0.5, 0.5271], ["C", 0.8333, 0.8333, 0.5271], ["C", 0.6667, 1.0, 0.5271], ["C", 0.8333, 0.3333, 0.5271], ["C", 0.0, 0.6667, 0.5271], ["C", 0.0, 0.1667, 0.5271], ["Si", 0.1667, 0.5, 0.4859], ["Si", 0.3333, 0.8333, 0.4859], ["Si", 0.1667, 1.0, 0.4859], ["Si", 0.3333, 0.3333, 0.4859], ["Si", 0.5, 0.6667, 0.4859], ["Si", 0.5, 0.1667, 0.4859], ["Si", 0.6667, 0.5, 0.4859], ["Si", 0.8333, 0.8333, 0.4859], ["Si", 0.6667, 1.0, 0.4859], ["Si", 0.8333, 0.3333, 0.4859], ["Si", 0.0, 0.6667, 0.4859], ["Si", 0.0, 0.1667, 0.4859], ["C", 0.1667, 0.6667, 0.4722], ["C", 0.3333, 0.0, 0.4722], ["C", 0.1667, 0.1667, 0.4722], ["C", 0.3333, 0.5, 0.4722], ["C", 0.5, 0.8333, 0.4722], ["C", 0.5, 0.3333, 0.4722], ["C", 0.6667, 0.6667, 0.4722], ["C", 0.8333, 0.0, 0.4722], ["C", 0.6667, 0.1667, 0.4722], ["C", 0.8333, 0.5, 0.4722], ["C", 0.0, 0.8333, 0.4722], ["C", 0.0, 0.3333, 0.4722], ["Si", 0.1667, 0.6667, 0.4312], ["Si", 0.3333, 0.0, 0.4312], ["Si", 0.1667, 0.1667, 0.4312], ["Si", 0.3333, 0.5, 0.4312], ["Si", 0.5, 0.8333, 0.4312], ["Si", 0.5, 0.3333, 0.4312], ["Si", 0.6667, 0.6667, 0.4312], ["Si", 0.8333, 0.0, 0.4312], ["Si", 0.6667, 0.1667, 0.4312], ["Si", 0.8333, 0.5, 0.4312], ["Si", 0.0, 0.8333, 0.4312], ["Si", 0.0, 0.3333, 0.4312], ["C", 1.0, 0.5, 0.4177], ["C", 0.1667, 0.8333, 0.4177], ["C", 0.0, 0.0, 0.4177], ["C", 0.1667, 0.3333, 0.4177], ["C", 0.3333, 0.6667, 0.4177], ["C", 0.3333, 0.1667, 0.4177], ["C", 0.5, 0.5, 0.4177], ["C", 0.6667, 0.8333, 0.4177], ["C", 0.5, 1.0, 0.4177], ["C", 0.6667, 0.3333, 0.4177], ["C", 0.8333, 0.6667, 0.4177], ["C", 0.8333, 0.1667, 0.4177], ["Si", 1.0, 0.5, 0.3765], ["Si", 0.1667, 0.8333, 0.3765], ["Si", 0.0, 0.0, 0.3765], ["Si", 0.1667, 0.3333, 0.3765], ["Si", 0.3333, 0.6667, 0.3765], ["Si", 0.3333, 0.1667, 0.3765], ["Si", 0.5, 0.5, 0.3765], ["Si", 0.6667, 0.8333, 0.3765], ["Si", 0.5, 1.0, 0.3765], ["Si", 0.6667, 0.3333, 0.3765], ["Si", 0.8333, 0.6667, 0.3765], ["Si", 0.8333, 0.1667, 0.3765], ["C", 0.1667, 0.6667, 0.3628], ["C", 0.3333, 0.0, 0.3628], ["C", 0.1667, 0.1667, 0.3628], ["C", 0.3333, 0.5, 0.3628], ["C", 0.5, 0.8333, 0.3628], ["C", 0.5, 0.3333, 0.3628], ["C", 0.6667, 0.6667, 0.3628], ["C", 0.8333, 0.0, 0.3628], ["C", 0.6667, 0.1667, 0.3628], ["C", 0.8333, 0.5, 0.3628], ["C", 0.0, 0.8333, 0.3628], ["C", 0.0, 0.3333, 0.3628], ["H", 0.1667, 0.6667, 0.3396], ["H", 0.3333, 0.0, 0.3396], ["H", 0.1667, 0.1667, 0.3396], ["H", 0.3333, 0.5, 0.3396], ["H", 0.5, 0.8333, 0.3396], ["H", 0.5, 0.3333, 0.3396], ["H", 0.6667, 0.6667, 0.3396], ["H", 0.8333, 0.0, 0.3396], ["H", 0.6667, 0.1667, 0.3396], ["H", 0.8333, 0.5, 0.3396], ["H", 0.0, 0.8333, 0.3396], ["H", 0.0, 0.3333, 0.3396], ["Si", 0.002, 0.5007, 0.0015], ["Si", 0.1568, 0.8278, 0.998], ["Si", 0.9994, 0.0017, 0.9996], ["Si", 0.1697, 0.3363, 0.9989], ["Si", 0.34, 0.669, 0.9972], ["Si", 0.3352, 0.1789, 0.0007], ["Si", 0.5215, 0.5029, 0.0015], ["Si", 0.6697, 0.8378, 0.9977], ["Si", 0.4994, 0.0045, 0.9983], ["Si", 0.6674, 0.3567, 0.0022], ["Si", 0.8141, 0.6472, 0.0028], ["Si", 0.8338, 0.1756, 0.9977], ["C", 0.1711, 0.6681, 0.0127], ["C", 0.3288, 0.0018, 0.0111], ["C", 0.165, 0.1681, 0.0138], ["C", 0.3428, 0.5023, 0.011], ["C", 0.5025, 0.8385, 0.0122], ["C", 0.4983, 0.3338, 0.017], ["C", 0.6672, 0.6758, 0.0157], ["C", 0.8331, 0.0061, 0.012], ["C", 0.6656, 0.1766, 0.0109], ["C", 0.8403, 0.501, 0.0169], ["C", 0.9902, 0.8271, 0.0122], ["C", 0.0024, 0.3351, 0.0135], ["Si", 0.1681, 0.6673, 0.0542], ["Si", 0.3324, 0.9998, 0.0537], ["Si", 0.1661, 0.167, 0.0546], ["Si", 0.3355, 0.5007, 0.0538], ["Si", 0.5003, 0.8341, 0.0538], ["Si", 0.4993, 0.3331, 0.0565], ["Si", 0.6665, 0.6689, 0.0558], ["Si", 0.8331, 0.0012, 0.0538], ["Si", 0.6665, 0.1686, 0.0538], ["Si", 0.8347, 0.5, 0.0565], ["Si", 0.9979, 0.8318, 0.0543], ["Si", 0.0003, 0.333, 0.0545], ["C", 0.1667, 0.5, 0.0683], ["C", 0.3333, 0.8333, 0.0683], ["C", 0.1667, 1.0, 0.0683], ["C", 0.3333, 0.3333, 0.0683], ["C", 0.5, 0.6667, 0.0683], ["C", 0.5, 0.1667, 0.0683], ["C", 0.6667, 0.5, 0.0683], ["C", 0.8333, 0.8333, 0.0683], ["C", 0.6667, 1.0, 0.0683], ["C", 0.8333, 0.3333, 0.0683], ["C", 0.0, 0.6667, 0.0683], ["C", 0.0, 0.1667, 0.0683], ["Si", 0.1667, 0.5, 0.1094], ["Si", 0.3333, 0.8333, 0.1094], ["Si", 0.1667, 1.0, 0.1094], ["Si", 0.3333, 0.3333, 0.1094], ["Si", 0.5, 0.6667, 0.1094], ["Si", 0.5, 0.1667, 0.1094], ["Si", 0.6667, 0.5, 0.1094], ["Si", 0.8333, 0.8333, 0.1094], ["Si", 0.6667, 1.0, 0.1094], ["Si", 0.8333, 0.3333, 0.1094], ["Si", 0.0, 0.6667, 0.1094], ["Si", 0.0, 0.1667, 0.1094], ["C", 0.1667, 0.6667, 0.1231], ["C", 0.3333, 0.0, 0.1231], ["C", 0.1667, 0.1667, 0.1231], ["C", 0.3333, 0.5, 0.1231], ["C", 0.5, 0.8333, 0.1231], ["C", 0.5, 0.3333, 0.1231], ["C", 0.6667, 0.6667, 0.1231], ["C", 0.8333, 0.0, 0.1231], ["C", 0.6667, 0.1667, 0.1231], ["C", 0.8333, 0.5, 0.1231], ["C", 0.0, 0.8333, 0.1231], ["C", 0.0, 0.3333, 0.1231], ["Si", 0.1667, 0.6667, 0.1641], ["Si", 0.3333, 0.0, 0.1641], ["Si", 0.1667, 0.1667, 0.1641], ["Si", 0.3333, 0.5, 0.1641], ["Si", 0.5, 0.8333, 0.1641], ["Si", 0.5, 0.3333, 0.1641], ["Si", 0.6667, 0.6667, 0.1641], ["Si", 0.8333, 0.0, 0.1641], ["Si", 0.6667, 0.1667, 0.1641], ["Si", 0.8333, 0.5, 0.1641], ["Si", 0.0, 0.8333, 0.1641], ["Si", 0.0, 0.3333, 0.1641], ["C", 1.0, 0.5, 0.1777], ["C", 0.1667, 0.8333, 0.1777], ["C", 0.0, 0.0, 0.1777], ["C", 0.1667, 0.3333, 0.1777], ["C", 0.3333, 0.6667, 0.1777], ["C", 0.3333, 0.1667, 0.1777], ["C", 0.5, 0.5, 0.1777], ["C", 0.6667, 0.8333, 0.1777], ["C", 0.5, 1.0, 0.1777], ["C", 0.6667, 0.3333, 0.1777], ["C", 0.8333, 0.6667, 0.1777], ["C", 0.8333, 0.1667, 0.1777], ["Si", 1.0, 0.5, 0.2188], ["Si", 0.1667, 0.8333, 0.2188], ["Si", 0.0, 0.0, 0.2188], ["Si", 0.1667, 0.3333, 0.2188], ["Si", 0.3333, 0.6667, 0.2188], ["Si", 0.3333, 0.1667, 0.2188], ["Si", 0.5, 0.5, 0.2188], ["Si", 0.6667, 0.8333, 0.2188], ["Si", 0.5, 1.0, 0.2188], ["Si", 0.6667, 0.3333, 0.2188], ["Si", 0.8333, 0.6667, 0.2188], ["Si", 0.8333, 0.1667, 0.2188], ["C", 0.1667, 0.6667, 0.2325], ["C", 0.3333, 0.0, 0.2325], ["C", 0.1667, 0.1667, 0.2325], ["C", 0.3333, 0.5, 0.2325], ["C", 0.5, 0.8333, 0.2325], ["C", 0.5, 0.3333, 0.2325], ["C", 0.6667, 0.6667, 0.2325], ["C", 0.8333, 0.0, 0.2325], ["C", 0.6667, 0.1667, 0.2325], ["C", 0.8333, 0.5, 0.2325], ["C", 0.0, 0.8333, 0.2325], ["C", 0.0, 0.3333, 0.2325], ["H", 0.1667, 0.6667, 0.2557], ["H", 0.3333, 0.0, 0.2557], ["H", 0.1667, 0.1667, 0.2557], ["H", 0.3333, 0.5, 0.2557], ["H", 0.5, 0.8333, 0.2557], ["H", 0.5, 0.3333, 0.2557], ["H", 0.6667, 0.6667, 0.2557], ["H", 0.8333, 0.0, 0.2557], ["H", 0.6667, 0.1667, 0.2557], ["H", 0.8333, 0.5, 0.2557], ["H", 0.0, 0.8333, 0.2557], ["H", 0.0, 0.3333, 0.2557], ["O", 0.9849, 0.0053, 0.7702], ["Pr", 0.8899, 0.8757, 0.6679], ["N", 0.2435, 0.6667, 0.8505], ["N", 0.6715, 0.8255, 0.9602], ["N", 0.5164, 0.5035, 0.6348], ["O", 0.3003, 0.8302, 0.9131], ["Pr", 0.2712, 0.2033, 0.7892], ["Pr", 0.9345, 0.3045, 0.6641], ["N", 0.5592, 0.2948, 0.8234], ["O", 0.1324, 0.0327, 0.9044], ["O", 0.9849, 0.546, 0.6858], ["N", 0.9039, 0.6614, 0.8437], ["O", 0.2459, 0.5932, 0.7484], ["N", 0.4655, 0.7802, 0.803], ["O", 0.1747, 0.0059, 0.8419], ["Zr", 0.6196, 0.7118, 0.7965], ["O", 0.2984, 0.1884, 0.7406], ["Zr", 0.5135, 0.8444, 0.9379], ["N", 0.0342, 0.7646, 0.7542], ["Pr", 0.0873, 0.1972, 0.7274], ["N", 0.3424, 0.6709, 0.9594], ["Pr", 0.5609, 0.4432, 0.7336], ["O", 0.2666, 0.9837, 0.7812], ["O", 0.0304, 0.0204, 0.6294], ["O", 0.9722, 0.3915, 0.8163], ["O", 0.802, 0.2125, 0.8946], ["Zr", 0.7599, 0.7061, 0.865], ["Pr", 0.5008, 0.0247, 0.7956], ["N", 0.4584, 0.4851, 0.7903], ["O", 0.5706, 0.8568, 0.8956], ["O", 0.835, 0.1927, 0.9622], ["Zr", 0.2106, 0.9451, 0.7367], ["Pr", 0.453, 0.7902, 0.7317], ["O", 0.3577, 0.2239, 0.9663], ["O", 0.7967, 0.8633, 0.824], ["Zr", 0.464, 0.7764, 0.8494], ["O", 0.2927, 0.3643, 0.6878], ["Pr", 0.7554, 0.5131, 0.6653], ["O", 0.5014, 0.0018, 0.9621], ["O", 0.0313, 0.9469, 0.7136], ["N", 0.6068, 0.0139, 0.8459], ["Pr", 0.8459, 0.7794, 0.9359], ["Zr", 0.8569, 0.7965, 0.7419], ["O", 0.0083, 0.1303, 0.6776], ["Zr", 0.4581, 0.4208, 0.8361], ["Pr", 0.1973, 0.7282, 0.6624], ["O", 0.0224, 0.5549, 0.9056], ["Pr", 0.0085, 0.8426, 0.8042], ["O", 0.5532, 0.2535, 0.9193], ["O", 0.6356, 0.0618, 0.6866], ["N", 0.7452, 0.6665, 0.7064], ["O", 0.9006, 0.2754, 0.7185], ["Pr", 0.7925, 0.3736, 0.9314], ["O", 0.6685, 0.8118, 0.7549], ["Pr", 0.7866, 0.4471, 0.8028], ["O", 0.7307, 0.1669, 0.7761], ["Zr", 0.1601, 0.6605, 0.9404], ["O", 0.7745, 0.6576, 0.7792], ["Zr", 0.1993, 0.1918, 0.6556], ["Zr", 0.3748, 0.526, 0.657], ["O", 0.1542, 0.8438, 0.6295], ["O", 0.1653, 0.3376, 0.9638], ["N", 0.711, 0.5823, 0.904], ["O", 0.6888, 0.8365, 0.6308], ["O", 0.4568, 0.7329, 0.6809], ["O", 0.2348, 0.3303, 0.8332], ["O", 0.1178, 0.2933, 0.7747], ["Pr", 0.0592, 0.4151, 0.8649], ["N", 0.6145, 0.306, 0.6998], ["O", 0.0046, 0.5073, 0.6316], ["O", 0.1659, 0.3241, 0.8967], ["O", 0.0076, 0.0036, 0.9642], ["N", 0.1319, 0.8125, 0.9611], ["Zr", 0.7652, 0.0278, 0.8733], ["N", 0.3988, 0.2905, 0.875], ["Pr", 0.0206, 0.558, 0.7337], ["Zr", 0.5152, 0.1605, 0.6655], ["O", 0.3442, 0.6715, 0.6298], ["O", 0.2448, 0.8092, 0.7115], ["O", 0.3068, 0.0977, 0.6724], ["O", 0.7399, 0.3997, 0.7518], ["O", 0.4904, 0.0223, 0.7424], ["Pr", 0.8995, 0.1368, 0.8011], ["N", 0.1849, 0.3562, 0.6337], ["O", 0.9626, 0.1481, 0.8538], ["N", 0.6497, 0.3066, 0.6351], ["N", 0.5517, 0.6336, 0.8475], ["Pr", 0.4737, 0.4219, 0.9192], ["N", 0.6739, 0.5026, 0.975], ["N", 0.4745, 0.9826, 0.6337], ["O", 0.8408, 0.8904, 0.891], ["Pr", 0.2387, 0.5281, 0.7967], ["Zr", 0.5837, 0.9129, 0.6551], ["Pr", 0.0132, 0.1772, 0.9325], ["O", 0.8514, 0.6988, 0.631], ["Pr", 0.3005, 0.0325, 0.9363], ["O", 0.8025, 0.1269, 0.6311], ["Zr", 0.1795, 0.1665, 0.8685], ["Pr", 0.5572, 0.1943, 0.869], ["O", 0.9854, 0.4995, 0.9659], ["Zr", 0.6903, 0.2065, 0.7303], ["Pr", 0.1288, 0.7816, 0.8713]]}, "structure_after_r2scan": {"lattice_angstrom": [[9.228, 5.328, 0.0], [-9.228, 5.328, 0.0], [0.0, 0.0, 46.031]], "sites_fractional": [["Si", 0.9999, 0.4966, 0.5964], ["Si", 0.1626, 0.8321, 0.5959], ["Si", 0.0039, 0.0011, 0.5949], ["Si", 0.1691, 0.3386, 0.5966], ["Si", 0.335, 0.6658, 0.5944], ["Si", 0.3343, 0.1648, 0.5924], ["Si", 0.5056, 0.5008, 0.5977], ["Si", 0.6713, 0.8315, 0.5953], ["Si", 0.4967, 0.9952, 0.5958], ["Si", 0.6677, 0.3254, 0.5977], ["Si", 0.8374, 0.6703, 0.5962], ["Si", 0.8277, 0.1567, 0.5954], ["C", 0.1668, 0.6658, 0.5823], ["C", 0.3316, 0.9975, 0.5819], ["C", 0.1696, 0.17, 0.5823], ["C", 0.337, 0.5, 0.582], ["C", 0.5029, 0.8324, 0.5819], ["C", 0.5027, 0.3321, 0.5834], ["C", 0.6688, 0.6651, 0.5821], ["C", 0.8358, 0.9967, 0.5813], ["C", 0.6642, 0.1615, 0.5817], ["C", 0.8327, 0.4983, 0.5834], ["C", 0.0008, 0.8342, 0.5811], ["C", 0.9979, 0.3288, 0.5826], ["Si", 0.1661, 0.6662, 0.5411], ["Si", 0.333, 0.9998, 0.5405], ["Si", 0.1675, 0.1676, 0.5405], ["Si", 0.3341, 0.5, 0.541], ["Si", 0.5011, 0.8334, 0.5408], ["Si", 0.5004, 0.3331, 0.5411], ["Si", 0.6668, 0.6664, 0.5411], ["Si", 0.8335, 0.9989, 0.5406], ["Si", 0.6663, 0.1659, 0.5409], ["Si", 0.833, 0.4994, 0.5417], ["Si", 0.9995, 0.833, 0.5406], ["Si", 0.9995, 0.3326, 0.5413], ["C", 0.1667, 0.5, 0.5271], ["C", 0.3333, 0.8333, 0.5271], ["C", 0.1667, 1.0, 0.5271], ["C", 0.3333, 0.3333, 0.5271], ["C", 0.5, 0.6667, 0.5271], ["C", 0.5, 0.1667, 0.5271], ["C", 0.6667, 0.5, 0.5271], ["C", 0.8333, 0.8333, 0.5271], ["C", 0.6667, 1.0, 0.5271], ["C", 0.8333, 0.3333, 0.5271], ["C", 0.0, 0.6667, 0.5271], ["C", 0.0, 0.1667, 0.5271], ["Si", 0.1667, 0.5, 0.4859], ["Si", 0.3333, 0.8333, 0.4859], ["Si", 0.1667, 1.0, 0.4859], ["Si", 0.3333, 0.3333, 0.4859], ["Si", 0.5, 0.6667, 0.4859], ["Si", 0.5, 0.1667, 0.4859], ["Si", 0.6667, 0.5, 0.4859], ["Si", 0.8333, 0.8333, 0.4859], ["Si", 0.6667, 1.0, 0.4859], ["Si", 0.8333, 0.3333, 0.4859], ["Si", 0.0, 0.6667, 0.4859], ["Si", 0.0, 0.1667, 0.4859], ["C", 0.1667, 0.6667, 0.4722], ["C", 0.3333, 0.0, 0.4722], ["C", 0.1667, 0.1667, 0.4722], ["C", 0.3333, 0.5, 0.4722], ["C", 0.5, 0.8333, 0.4722], ["C", 0.5, 0.3333, 0.4722], ["C", 0.6667, 0.6667, 0.4722], ["C", 0.8333, 0.0, 0.4722], ["C", 0.6667, 0.1667, 0.4722], ["C", 0.8333, 0.5, 0.4722], ["C", 0.0, 0.8333, 0.4722], ["C", 0.0, 0.3333, 0.4722], ["Si", 0.1667, 0.6667, 0.4312], ["Si", 0.3333, 0.0, 0.4312], ["Si", 0.1667, 0.1667, 0.4312], ["Si", 0.3333, 0.5, 0.4312], ["Si", 0.5, 0.8333, 0.4312], ["Si", 0.5, 0.3333, 0.4312], ["Si", 0.6667, 0.6667, 0.4312], ["Si", 0.8333, 0.0, 0.4312], ["Si", 0.6667, 0.1667, 0.4312], ["Si", 0.8333, 0.5, 0.4312], ["Si", 0.0, 0.8333, 0.4312], ["Si", 0.0, 0.3333, 0.4312], ["C", 1.0, 0.5, 0.4177], ["C", 0.1667, 0.8333, 0.4177], ["C", 0.0, 0.0, 0.4177], ["C", 0.1667, 0.3333, 0.4177], ["C", 0.3333, 0.6667, 0.4177], ["C", 0.3333, 0.1667, 0.4177], ["C", 0.5, 0.5, 0.4177], ["C", 0.6667, 0.8333, 0.4177], ["C", 0.5, 1.0, 0.4177], ["C", 0.6667, 0.3333, 0.4177], ["C", 0.8333, 0.6667, 0.4177], ["C", 0.8333, 0.1667, 0.4177], ["Si", 1.0, 0.5, 0.3765], ["Si", 0.1667, 0.8333, 0.3765], ["Si", 0.0, 0.0, 0.3765], ["Si", 0.1667, 0.3333, 0.3765], ["Si", 0.3333, 0.6667, 0.3765], ["Si", 0.3333, 0.1667, 0.3765], ["Si", 0.5, 0.5, 0.3765], ["Si", 0.6667, 0.8333, 0.3765], ["Si", 0.5, 1.0, 0.3765], ["Si", 0.6667, 0.3333, 0.3765], ["Si", 0.8333, 0.6667, 0.3765], ["Si", 0.8333, 0.1667, 0.3765], ["C", 0.1667, 0.6667, 0.3628], ["C", 0.3333, 0.0, 0.3628], ["C", 0.1667, 0.1667, 0.3628], ["C", 0.3333, 0.5, 0.3628], ["C", 0.5, 0.8333, 0.3628], ["C", 0.5, 0.3333, 0.3628], ["C", 0.6667, 0.6667, 0.3628], ["C", 0.8333, 0.0, 0.3628], ["C", 0.6667, 0.1667, 0.3628], ["C", 0.8333, 0.5, 0.3628], ["C", 0.0, 0.8333, 0.3628], ["C", 0.0, 0.3333, 0.3628], ["H", 0.1667, 0.6667, 0.3396], ["H", 0.3333, 0.0, 0.3396], ["H", 0.1667, 0.1667, 0.3396], ["H", 0.3333, 0.5, 0.3396], ["H", 0.5, 0.8333, 0.3396], ["H", 0.5, 0.3333, 0.3396], ["H", 0.6667, 0.6667, 0.3396], ["H", 0.8333, 0.0, 0.3396], ["H", 0.6667, 0.1667, 0.3396], ["H", 0.8333, 0.5, 0.3396], ["H", 0.0, 0.8333, 0.3396], ["H", 0.0, 0.3333, 0.3396], ["Si", 0.9985, 0.4982, 0.0009], ["Si", 0.1538, 0.825, 0.9977], ["Si", 0.9983, 0.9996, 0.0003], ["Si", 0.1675, 0.3339, 0.9989], ["Si", 0.3356, 0.6656, 0.9973], ["Si", 0.333, 0.1751, 0.0003], ["Si", 0.5187, 0.5003, 0.0017], ["Si", 0.6692, 0.8354, 0.9979], ["Si", 0.4955, 0.001, 0.998], ["Si", 0.664, 0.3533, 0.0023], ["Si", 0.8124, 0.6457, 0.0028], ["Si", 0.83, 0.1731, 0.998], ["C", 0.1676, 0.6656, 0.0126], ["C", 0.3265, 0.9991, 0.0111], ["C", 0.1643, 0.1668, 0.0139], ["C", 0.34, 0.5004, 0.0111], ["C", 0.5005, 0.8357, 0.0119], ["C", 0.4948, 0.3304, 0.017], ["C", 0.6655, 0.6733, 0.0157], ["C", 0.8319, 0.0046, 0.0122], ["C", 0.6619, 0.173, 0.011], ["C", 0.8378, 0.4989, 0.0165], ["C", 0.9892, 0.8257, 0.0126], ["C", 0.9999, 0.3333, 0.0133], ["Si", 0.1675, 0.6667, 0.054], ["Si", 0.3317, 0.9993, 0.0535], ["Si", 0.1661, 0.1668, 0.0545], ["Si", 0.3353, 0.5002, 0.0537], ["Si", 0.5001, 0.8336, 0.0536], ["Si", 0.4986, 0.3323, 0.0564], ["Si", 0.6663, 0.6687, 0.0557], ["Si", 0.8329, 0.0011, 0.0538], ["Si", 0.6656, 0.1682, 0.0538], ["Si", 0.8347, 0.4997, 0.0563], ["Si", 0.9973, 0.831, 0.0543], ["Si", 1.0, 0.3328, 0.0543], ["C", 0.1667, 0.5, 0.0683], ["C", 0.3333, 0.8333, 0.0683], ["C", 0.1667, 1.0, 0.0683], ["C", 0.3333, 0.3333, 0.0683], ["C", 0.5, 0.6667, 0.0683], ["C", 0.5, 0.1667, 0.0683], ["C", 0.6667, 0.5, 0.0683], ["C", 0.8333, 0.8333, 0.0683], ["C", 0.6667, 1.0, 0.0683], ["C", 0.8333, 0.3333, 0.0683], ["C", 0.0, 0.6667, 0.0683], ["C", 0.0, 0.1667, 0.0683], ["Si", 0.1667, 0.5, 0.1094], ["Si", 0.3333, 0.8333, 0.1094], ["Si", 0.1667, 1.0, 0.1094], ["Si", 0.3333, 0.3333, 0.1094], ["Si", 0.5, 0.6667, 0.1094], ["Si", 0.5, 0.1667, 0.1094], ["Si", 0.6667, 0.5, 0.1094], ["Si", 0.8333, 0.8333, 0.1094], ["Si", 0.6667, 1.0, 0.1094], ["Si", 0.8333, 0.3333, 0.1094], ["Si", 0.0, 0.6667, 0.1094], ["Si", 0.0, 0.1667, 0.1094], ["C", 0.1667, 0.6667, 0.1231], ["C", 0.3333, 0.0, 0.1231], ["C", 0.1667, 0.1667, 0.1231], ["C", 0.3333, 0.5, 0.1231], ["C", 0.5, 0.8333, 0.1231], ["C", 0.5, 0.3333, 0.1231], ["C", 0.6667, 0.6667, 0.1231], ["C", 0.8333, 0.0, 0.1231], ["C", 0.6667, 0.1667, 0.1231], ["C", 0.8333, 0.5, 0.1231], ["C", 0.0, 0.8333, 0.1231], ["C", 0.0, 0.3333, 0.1231], ["Si", 0.1667, 0.6667, 0.1641], ["Si", 0.3333, 0.0, 0.1641], ["Si", 0.1667, 0.1667, 0.1641], ["Si", 0.3333, 0.5, 0.1641], ["Si", 0.5, 0.8333, 0.1641], ["Si", 0.5, 0.3333, 0.1641], ["Si", 0.6667, 0.6667, 0.1641], ["Si", 0.8333, 0.0, 0.1641], ["Si", 0.6667, 0.1667, 0.1641], ["Si", 0.8333, 0.5, 0.1641], ["Si", 0.0, 0.8333, 0.1641], ["Si", 0.0, 0.3333, 0.1641], ["C", 1.0, 0.5, 0.1777], ["C", 0.1667, 0.8333, 0.1777], ["C", 0.0, 0.0, 0.1777], ["C", 0.1667, 0.3333, 0.1777], ["C", 0.3333, 0.6667, 0.1777], ["C", 0.3333, 0.1667, 0.1777], ["C", 0.5, 0.5, 0.1777], ["C", 0.6667, 0.8333, 0.1777], ["C", 0.5, 1.0, 0.1777], ["C", 0.6667, 0.3333, 0.1777], ["C", 0.8333, 0.6667, 0.1777], ["C", 0.8333, 0.1667, 0.1777], ["Si", 1.0, 0.5, 0.2188], ["Si", 0.1667, 0.8333, 0.2188], ["Si", 0.0, 0.0, 0.2188], ["Si", 0.1667, 0.3333, 0.2188], ["Si", 0.3333, 0.6667, 0.2188], ["Si", 0.3333, 0.1667, 0.2188], ["Si", 0.5, 0.5, 0.2188], ["Si", 0.6667, 0.8333, 0.2188], ["Si", 0.5, 1.0, 0.2188], ["Si", 0.6667, 0.3333, 0.2188], ["Si", 0.8333, 0.6667, 0.2188], ["Si", 0.8333, 0.1667, 0.2188], ["C", 0.1667, 0.6667, 0.2325], ["C", 0.3333, 0.0, 0.2325], ["C", 0.1667, 0.1667, 0.2325], ["C", 0.3333, 0.5, 0.2325], ["C", 0.5, 0.8333, 0.2325], ["C", 0.5, 0.3333, 0.2325], ["C", 0.6667, 0.6667, 0.2325], ["C", 0.8333, 0.0, 0.2325], ["C", 0.6667, 0.1667, 0.2325], ["C", 0.8333, 0.5, 0.2325], ["C", 0.0, 0.8333, 0.2325], ["C", 0.0, 0.3333, 0.2325], ["H", 0.1667, 0.6667, 0.2557], ["H", 0.3333, 0.0, 0.2557], ["H", 0.1667, 0.1667, 0.2557], ["H", 0.3333, 0.5, 0.2557], ["H", 0.5, 0.8333, 0.2557], ["H", 0.5, 0.3333, 0.2557], ["H", 0.6667, 0.6667, 0.2557], ["H", 0.8333, 0.0, 0.2557], ["H", 0.6667, 0.1667, 0.2557], ["H", 0.8333, 0.5, 0.2557], ["H", 0.0, 0.8333, 0.2557], ["H", 0.0, 0.3333, 0.2557], ["O", 0.8827, 0.9647, 0.7622], ["Pr", 0.8768, 0.867, 0.6675], ["N", 0.2221, 0.6288, 0.8493], ["N", 0.6739, 0.8225, 0.9602], ["N", 0.5173, 0.5048, 0.6349], ["O", 0.2785, 0.8197, 0.9105], ["Pr", 0.2597, 0.1858, 0.7906], ["Pr", 0.8908, 0.2849, 0.6663], ["N", 0.5265, 0.2618, 0.8254], ["O", 0.0887, 0.0019, 0.908], ["O", 0.9487, 0.5227, 0.685], ["N", 0.8781, 0.6291, 0.8416], ["O", 0.1924, 0.5515, 0.7503], ["N", 0.438, 0.747, 0.8019], ["O", 0.137, 0.9675, 0.8437], ["Zr", 0.5842, 0.6696, 0.7951], ["O", 0.2557, 0.1551, 0.7412], ["Zr", 0.5116, 0.8356, 0.9393], ["N", 0.0008, 0.7476, 0.7549], ["Pr", 0.0365, 0.1591, 0.7311], ["N", 0.3349, 0.6661, 0.9594], ["Pr", 0.532, 0.4395, 0.734], ["O", 0.234, 0.9546, 0.783], ["O", 0.0234, 0.019, 0.6302], ["O", 0.94, 0.36, 0.8161], ["O", 0.782, 0.1938, 0.8932], ["Zr", 0.7386, 0.669, 0.8662], ["Pr", 0.4661, 0.9929, 0.7972], ["N", 0.4258, 0.4455, 0.7925], ["O", 0.5498, 0.8339, 0.8967], ["O", 0.826, 0.1887, 0.9625], ["Zr", 0.1847, 0.9217, 0.7381], ["Pr", 0.4017, 0.7496, 0.7341], ["O", 0.3547, 0.215, 0.9657], ["O", 0.7632, 0.8367, 0.8209], ["Zr", 0.441, 0.7428, 0.8487], ["O", 0.295, 0.361, 0.6883], ["Pr", 0.7274, 0.5057, 0.6656], ["O", 0.4907, 0.9924, 0.9619], ["O", 0.0131, 0.9285, 0.7128], ["N", 0.5789, 0.9824, 0.8459], ["Pr", 0.8533, 0.7835, 0.9345], ["Zr", 0.8254, 0.7715, 0.7408], ["O", 0.9803, 0.1238, 0.6801], ["Zr", 0.4271, 0.3845, 0.8401], ["Pr", 0.1686, 0.6931, 0.662], ["O", 0.0126, 0.5348, 0.9046], ["Pr", 0.966, 0.8148, 0.805], ["O", 0.5442, 0.232, 0.9206], ["O", 0.6272, 0.0568, 0.6859], ["N", 0.7248, 0.6606, 0.7027], ["O", 0.8656, 0.2592, 0.721], ["Pr", 0.7883, 0.3684, 0.93], ["O", 0.583, 0.6974, 0.75], ["Pr", 0.7518, 0.4087, 0.8019], ["O", 0.6901, 0.1502, 0.7778], ["Zr", 0.1543, 0.6541, 0.9392], ["O", 0.7465, 0.6279, 0.7787], ["Zr", 0.1729, 0.1941, 0.6586], ["Zr", 0.3727, 0.5213, 0.6572], ["O", 0.1534, 0.8377, 0.6307], ["O", 0.1653, 0.3351, 0.9637], ["N", 0.7119, 0.5584, 0.9055], ["O", 0.6791, 0.834, 0.6319], ["O", 0.4218, 0.7158, 0.6829], ["O", 0.2082, 0.2967, 0.8358], ["O", 0.083, 0.2431, 0.7793], ["Pr", 0.0269, 0.3796, 0.8649], ["N", 0.5759, 0.282, 0.6991], ["O", 0.003, 0.4925, 0.6317], ["O", 0.1289, 0.2888, 0.896], ["O", 0.0065, 0.9975, 0.965], ["N", 0.1255, 0.8047, 0.9608], ["Zr", 0.7389, 0.0007, 0.8735], ["N", 0.3655, 0.2497, 0.8787], ["Pr", 0.9791, 0.5341, 0.7334], ["Zr", 0.5072, 0.1569, 0.6611], ["O", 0.3421, 0.6677, 0.6304], ["O", 0.2047, 0.7803, 0.7111], ["O", 0.3228, 0.1427, 0.6458], ["O", 0.7072, 0.3815, 0.7507], ["O", 0.453, 0.99, 0.7429], ["Pr", 0.8559, 0.1051, 0.8018], ["N", 0.1815, 0.3526, 0.6344], ["O", 0.9318, 0.1145, 0.8528], ["N", 0.6584, 0.3005, 0.6349], ["N", 0.5314, 0.6015, 0.8494], ["Pr", 0.4706, 0.3988, 0.9225], ["N", 0.667, 0.4971, 0.9757], ["N", 0.4743, 0.9774, 0.6331], ["O", 0.8137, 0.8593, 0.8887], ["Pr", 0.2043, 0.4903, 0.7981], ["Zr", 0.5622, 0.8941, 0.6569], ["Pr", 0.0008, 0.1681, 0.9353], ["O", 0.8471, 0.6905, 0.6317], ["Pr", 0.2849, 0.0205, 0.9347], ["O", 0.8042, 0.1263, 0.63], ["Zr", 0.1444, 0.1297, 0.8704], ["Pr", 0.5372, 0.1649, 0.8706], ["O", 0.9804, 0.4962, 0.9653], ["Zr", 0.65, 0.1837, 0.7299], ["Pr", 0.1066, 0.7451, 0.8691]]}, "definitions": "The barrier for holes is the channel's valence edge less the insulator's, and that for electrons is the insulator's conduction edge less the channel's. By our own rule, the glass's valence edge passes over one filled level for every 20 anions, which in oxides usually puts it 0.2 to 0.7 eV under the highest, and with nitrogen can put it further. Its conduction edge passes over up to as many empty levels that are spread over fewer than ten atoms.", "run_times": ["r²SCAN and HSE06 on the channel's crystal in our DFT code (8 atoms): 8 s on 16 vCPUs (Intel Xeon).", "melt, quench and vibrations of the glass with PET-MAD, 6 runs (99 atoms): 1,447 to 1,537 s each on 4 vCPUs (AMD EPYC).", "r²SCAN relaxation of the glass in our DFT code, 6 runs (99 atoms): 322 to 1,583 s each on 16 vCPUs (Intel Xeon).", "levels of the glass in our DFT code, once with HSE06 and twice with dielectric-dependent PBE0, 6 runs (99 atoms): 261 to 982 s each on 16 vCPUs (AMD EPYC, Intel Xeon).", "melt and quench of the insulator on the channel with PET-MAD, 10 runs (270 atoms): 1,087 to 1,876 s each on 16 vCPUs (AMD EPYC).", "r²SCAN relaxation of the stack in our DFT code, 10 runs (366 atoms): 332 to 1,128 s each on 16 vCPUs (AMD EPYC, Intel Xeon)."]}